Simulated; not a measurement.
{"formula": "C6H4Cu2N4S2", "space_group": "P2_1/c", "property": "infrared spectrum", "method": {"name": "r²SCAN+rVV10, from the harmonic vibrations at Γ and the Born charges, with the response to a field in r²SCAN", "program": "dft", "known_error": "In our tests of r²SCAN on 200 measured infrared and Raman lines of 41 crystals, half of the frequencies were within 1.6% and nine in ten within 7%, soft ones worst, but no intensity was compared with a measurement."}, "notes": ["By symmetry, the optical modes are 27Ag + 27Bg, seen in Raman spectra alone; and 26Au + 25Bu, seen in infrared spectra alone.", "Only a few kinds of bond are examined in naming a mode's motion, so it may also stretch others.", "The lines are at their harmonic, transverse frequencies. Stability away from Γ wasn't calculated. Intensities are areas, averaged over directions and for a mole of the formula as it's written. A relative one has the largest as 100, and is null where symmetry forbids the line. Brackets give the direction of the field that is absorbed. Only the main shares of the kinetic energy are given.", "Harmonic stretches of bonds to H lie several per cent above the real ones.", "The remaining notes are on the crystal's structure and ground state.", "r²SCAN+rVV10 puts Cu's and Ag's filled d levels too high, so such a compound's gap is typically 0.6 to 1.1 eV too narrow, and can close."], "structure": {"cell": {"a": 5.729, "b": 13.639, "c": 6.394, "beta": 113.13}, "sites": [["Cu", "4e", 0.1814, 0.1785, 0.1295], ["C", "4e", 0.2498, 0.5034, 0.8814], ["C", "4e", 0.3729, 0.5753, 0.0383], ["C", "4e", 0.3979, 0.6705, 0.5586], ["N", "4e", 0.1757, 0.6681, 0.4734], ["N", "4e", 0.3751, 0.0725, 0.3419], ["H", "4e", 0.0464, 0.5064, 0.7845], ["H", "4e", 0.2692, 0.6365, 0.0685], ["S", "4e", 0.29, 0.1734, 0.8188]], "relaxed_in": "r²SCAN+rVV10", "starting_structure": "a measured one from the Crystallography Open Database"}, "values": {"infrared_active_lines": 51, "strongest_line_cm-1": 2139, "its_intensity_km_per_mol": 878, "total_intensity_km_per_mol": 1670, "highest_polar_longitudinal_frequency_cm-1": 3180, "lines": [{"frequency_cm-1": 29, "symmetry": "Ag", "relative_intensity": null, "raman_active": true, "kinetic_energy": "Cu 52%, S 23%"}, {"frequency_cm-1": 40, "symmetry": "Ag", "relative_intensity": null, "raman_active": true, "kinetic_energy": "Cu 58%, S 20%"}, {"frequency_cm-1": 49, "symmetry": "Au (∥ b)", "relative_intensity": 0, "raman_active": false, "kinetic_energy": "Cu 32%, C 31%, N 23%"}, {"frequency_cm-1": 60, "symmetry": "Bg", "relative_intensity": null, "raman_active": true, "kinetic_energy": "Cu 48%, S 23%"}, {"frequency_cm-1": 63, "symmetry": "Au (∥ b)", "relative_intensity": 0, "raman_active": false, "kinetic_energy": "Cu 37%, C 26%, N 19%"}, {"frequency_cm-1": 66, "symmetry": "Bu (⊥ b)", "relative_intensity": 0, "raman_active": false, "kinetic_energy": "Cu 69%"}, {"frequency_cm-1": 72, "symmetry": "Bg", "relative_intensity": null, "raman_active": true, "kinetic_energy": "Cu 53%, S 21%"}, {"frequency_cm-1": 99, "symmetry": "Bg", "relative_intensity": null, "raman_active": true, "kinetic_energy": "C 55%, Cu 17%", "motion": "turns C₄H₄N₂ groups"}, {"frequency_cm-1": 101, "symmetry": "Bu (⊥ b)", "relative_intensity": 0, "raman_active": false, "kinetic_energy": "C 42%, Cu 31%, N 21%", "motion": "shifts C₄H₄N₂ groups"}, {"frequency_cm-1": 102, "symmetry": "Au (∥ b)", "relative_intensity": 0, "raman_active": false, "kinetic_energy": "Cu 46%, C 31%, N 18%"}, {"frequency_cm-1": 103, "symmetry": "Ag", "relative_intensity": null, "raman_active": true, "kinetic_energy": "C 59%", "motion": "turns C₄H₄N₂ groups"}, {"frequency_cm-1": 118, "symmetry": "Bu (⊥ b)", "relative_intensity": 0, "raman_active": false, "kinetic_energy": "C 42%, N 37%, Cu 16%", "motion": "shifts C₄H₄N₂ groups"}, {"frequency_cm-1": 122, "symmetry": "Ag", "relative_intensity": null, "raman_active": true, "kinetic_energy": "Cu 38%, S 29%, C 19%"}, {"frequency_cm-1": 123, "symmetry": "Bg", "relative_intensity": null, "raman_active": true, "kinetic_energy": "N 53%, C 25%"}, {"frequency_cm-1": 124, "symmetry": "Au (∥ b)", "relative_intensity": 0, "raman_active": false, "kinetic_energy": "N 43%, C 29%, Cu 27%"}, {"frequency_cm-1": 131, "symmetry": "Au (∥ b)", "relative_intensity": 4, "raman_active": false, "kinetic_energy": "N 48%, C 26%, Cu 21%"}, {"frequency_cm-1": 139, "symmetry": "Bg", "relative_intensity": null, "raman_active": true, "kinetic_energy": "Cu 73%, N 15%"}, {"frequency_cm-1": 139, "symmetry": "Bu (⊥ b)", "relative_intensity": 4, "raman_active": false, "kinetic_energy": "N 58%, C 34%"}, {"frequency_cm-1": 140, "symmetry": "Ag", "relative_intensity": null, "raman_active": true, "kinetic_energy": "N 36%, Cu 30%, C 27%"}, {"frequency_cm-1": 145, "symmetry": "Bg", "relative_intensity": null, "raman_active": true, "kinetic_energy": "C 30%, Cu 27%, N 26%"}, {"frequency_cm-1": 147, "symmetry": "Ag", "relative_intensity": null, "raman_active": true, "kinetic_energy": "N 59%, C 23%"}, {"frequency_cm-1": 153, "symmetry": "Au (∥ b)", "relative_intensity": 0, "raman_active": false, "kinetic_energy": "N 45%, C 35%"}, {"frequency_cm-1": 156, "symmetry": "Ag", "relative_intensity": null, "raman_active": true, "kinetic_energy": "N 66%, C 20%"}, {"frequency_cm-1": 156, "symmetry": "Bu (⊥ b)", "relative_intensity": 0, "raman_active": false, "kinetic_energy": "N 67%, C 25%"}, {"frequency_cm-1": 158, "symmetry": "Bg", "relative_intensity": null, "raman_active": true, "kinetic_energy": "N 58%, C 25%"}, {"frequency_cm-1": 177, "symmetry": "Bu (⊥ b)", "relative_intensity": 0, "raman_active": false, "kinetic_energy": "S 78%"}, {"frequency_cm-1": 178, "symmetry": "Ag", "relative_intensity": null, "raman_active": true, "kinetic_energy": "S 55%, Cu 34%"}, {"frequency_cm-1": 187, "symmetry": "Au (∥ b)", "relative_intensity": 0, "raman_active": false, "kinetic_energy": "S 59%, Cu 23%"}, {"frequency_cm-1": 200, "symmetry": "Bg", "relative_intensity": null, "raman_active": true, "kinetic_energy": "S 49%, N 25%"}, {"frequency_cm-1": 214, "symmetry": "Bg", "relative_intensity": null, "raman_active": true, "kinetic_energy": "C 43%, N 29%", "motion": "turns C₄H₄N₂ groups"}, {"frequency_cm-1": 214, "symmetry": "Ag", "relative_intensity": null, "raman_active": true, "kinetic_energy": "C 46%, N 31%", "motion": "turns C₄H₄N₂ groups"}, {"frequency_cm-1": 229, "symmetry": "Bu (⊥ b)", "relative_intensity": 0, "raman_active": false, "kinetic_energy": "S 73%"}, {"frequency_cm-1": 248, "symmetry": "Ag", "relative_intensity": null, "raman_active": true, "kinetic_energy": "S 64%, N 17%"}, {"frequency_cm-1": 251, "symmetry": "Bu (⊥ b)", "relative_intensity": 0, "raman_active": false, "kinetic_energy": "C 36%, Cu 23%, N 20%"}, {"frequency_cm-1": 253, "symmetry": "Au (∥ b)", "relative_intensity": 0, "raman_active": false, "kinetic_energy": "C 35%, Cu 21%, S 21%"}, {"frequency_cm-1": 258, "symmetry": "Au (∥ b)", "relative_intensity": 0, "raman_active": false, "kinetic_energy": "S 80%"}, {"frequency_cm-1": 261, "symmetry": "Bg", "relative_intensity": null, "raman_active": true, "kinetic_energy": "S 76%"}, {"frequency_cm-1": 263, "symmetry": "Ag", "relative_intensity": null, "raman_active": true, "kinetic_energy": "Cu 48%, S 36%"}, {"frequency_cm-1": 267, "symmetry": "Bu (⊥ b)", "relative_intensity": 0, "raman_active": false, "kinetic_energy": "Cu 47%, S 22%, C 19%"}, {"frequency_cm-1": 273, "symmetry": "Bg", "relative_intensity": null, "raman_active": true, "kinetic_energy": "S 45%, Cu 35%", "motion": "shifts SCN groups"}, {"frequency_cm-1": 275, "symmetry": "Au (∥ b)", "relative_intensity": 0, "raman_active": false, "kinetic_energy": "Cu 39%, S 33%, C 17%"}, {"frequency_cm-1": 361, "symmetry": "Bu (⊥ b)", "relative_intensity": 0, "raman_active": false, "kinetic_energy": "C 64%, H 36%", "motion": "bends C₄H₄N₂ groups"}, {"frequency_cm-1": 362, "symmetry": "Au (∥ b)", "relative_intensity": 0, "raman_active": false, "kinetic_energy": "C 64%, H 36%", "motion": "bends C₄H₄N₂ groups"}, {"frequency_cm-1": 433, "symmetry": "Bu (⊥ b)", "relative_intensity": 0, "raman_active": false, "kinetic_energy": "C 66%, N 27%", "motion": "bends SCN groups"}, {"frequency_cm-1": 435, "symmetry": "Ag", "relative_intensity": null, "raman_active": true, "kinetic_energy": "C 71%, N 21%", "motion": "bends SCN groups"}, {"frequency_cm-1": 438, "symmetry": "Bu (⊥ b)", "relative_intensity": 0, "raman_active": false, "kinetic_energy": "C 69%, N 27%", "motion": "bends SCN groups"}, {"frequency_cm-1": 439, "symmetry": "Ag", "relative_intensity": null, "raman_active": true, "kinetic_energy": "C 71%, N 23%", "motion": "bends SCN groups"}, {"frequency_cm-1": 439, "symmetry": "Au (∥ b)", "relative_intensity": 1, "raman_active": false, "kinetic_energy": "C 65%, N 30%", "motion": "bends SCN groups"}, {"frequency_cm-1": 440, "symmetry": "Bg", "relative_intensity": null, "raman_active": true, "kinetic_energy": "C 71%, N 24%", "motion": "bends SCN groups"}, {"frequency_cm-1": 444, "symmetry": "Bg", "relative_intensity": null, "raman_active": true, "kinetic_energy": "C 70%, N 23%", "motion": "bends SCN groups"}, {"frequency_cm-1": 444, "symmetry": "Au (∥ b)", "relative_intensity": 0, "raman_active": false, "kinetic_energy": "C 69%, N 23%", "motion": "bends SCN groups"}, {"frequency_cm-1": 450, "symmetry": "Au (∥ b)", "relative_intensity": 0, "raman_active": false, "kinetic_energy": "N 62%, C 28%", "motion": "bends C₄H₄N₂ groups"}, {"frequency_cm-1": 452, "symmetry": "Bu (⊥ b)", "relative_intensity": 10, "raman_active": false, "kinetic_energy": "N 60%, C 28%", "motion": "bends C₄H₄N₂ groups"}, {"frequency_cm-1": 661, "symmetry": "Ag", "relative_intensity": null, "raman_active": true, "kinetic_energy": "N 59%, C 36%", "motion": "bends C₄H₄N₂ groups"}, {"frequency_cm-1": 661, "symmetry": "Bg", "relative_intensity": null, "raman_active": true, "kinetic_energy": "N 59%, C 36%", "motion": "bends C₄H₄N₂ groups"}, {"frequency_cm-1": 708, "symmetry": "Ag", "relative_intensity": null, "raman_active": true, "kinetic_energy": "C 85%", "motion": "bends C₄H₄N₂ groups"}, {"frequency_cm-1": 708, "symmetry": "Bg", "relative_intensity": null, "raman_active": true, "kinetic_energy": "C 85%", "motion": "bends C₄H₄N₂ groups"}, {"frequency_cm-1": 760, "symmetry": "Ag", "relative_intensity": null, "raman_active": true, "kinetic_energy": "C 46%, N 37%, H 17%", "motion": "bends C₄H₄N₂ groups"}, {"frequency_cm-1": 761, "symmetry": "Bg", "relative_intensity": null, "raman_active": true, "kinetic_energy": "C 46%, N 38%, H 16%", "motion": "bends C₄H₄N₂ groups"}, {"frequency_cm-1": 792, "symmetry": "Au (∥ b)", "relative_intensity": 0, "raman_active": false, "kinetic_energy": "N 40%, S 35%, C 24%", "motion": "stretches C–S"}, {"frequency_cm-1": 792, "symmetry": "Bg", "relative_intensity": null, "raman_active": true, "kinetic_energy": "N 40%, S 35%, C 24%", "motion": "stretches C–S"}, {"frequency_cm-1": 799, "symmetry": "Bu (⊥ b)", "relative_intensity": 15, "raman_active": false, "kinetic_energy": "N 30%, S 27%, C 21%", "motion": "stretches C–S"}, {"frequency_cm-1": 800, "symmetry": "Ag", "relative_intensity": null, "raman_active": true, "kinetic_energy": "N 40%, S 36%, C 24%", "motion": "stretches C–S"}, {"frequency_cm-1": 802, "symmetry": "Au (∥ b)", "relative_intensity": 3, "raman_active": false, "kinetic_energy": "H 84%", "motion": "bends C₄H₄N₂ groups"}, {"frequency_cm-1": 804, "symmetry": "Bu (⊥ b)", "relative_intensity": 5, "raman_active": false, "kinetic_energy": "H 64%, C 16%", "motion": "bends C₄H₄N₂ groups"}, {"frequency_cm-1": 923, "symmetry": "Ag", "relative_intensity": null, "raman_active": true, "kinetic_energy": "H 79%, C 21%", "motion": "bends C₄H₄N₂ groups"}, {"frequency_cm-1": 924, "symmetry": "Bg", "relative_intensity": null, "raman_active": true, "kinetic_energy": "H 79%, C 21%", "motion": "bends C₄H₄N₂ groups"}, {"frequency_cm-1": 985, "symmetry": "Ag", "relative_intensity": null, "raman_active": true, "kinetic_energy": "H 76%, C 24%", "motion": "bends C₄H₄N₂ groups"}, {"frequency_cm-1": 986, "symmetry": "Bg", "relative_intensity": null, "raman_active": true, "kinetic_energy": "H 76%, C 24%", "motion": "bends C₄H₄N₂ groups"}, {"frequency_cm-1": 995, "symmetry": "Bu (⊥ b)", "relative_intensity": 0, "raman_active": false, "kinetic_energy": "H 64%, C 36%", "motion": "bends C₄H₄N₂ groups"}, {"frequency_cm-1": 996, "symmetry": "Au (∥ b)", "relative_intensity": 0, "raman_active": false, "kinetic_energy": "H 64%, C 36%", "motion": "bends C₄H₄N₂ groups"}, {"frequency_cm-1": 1043, "symmetry": "Bg", "relative_intensity": null, "raman_active": true, "kinetic_energy": "C 60%, N 32%", "motion": "stretches C–C"}, {"frequency_cm-1": 1043, "symmetry": "Ag", "relative_intensity": null, "raman_active": true, "kinetic_energy": "C 60%, N 32%", "motion": "stretches C–C"}, {"frequency_cm-1": 1071, "symmetry": "Bu (⊥ b)", "relative_intensity": 0, "raman_active": false, "kinetic_energy": "N 56%, C 33%", "motion": "bends C₄H₄N₂ groups"}, {"frequency_cm-1": 1071, "symmetry": "Au (∥ b)", "relative_intensity": 0, "raman_active": false, "kinetic_energy": "N 56%, C 32%", "motion": "bends C₄H₄N₂ groups"}, {"frequency_cm-1": 1107, "symmetry": "Bu (⊥ b)", "relative_intensity": 0, "raman_active": false, "kinetic_energy": "H 52%, C 32%, N 16%"}, {"frequency_cm-1": 1108, "symmetry": "Au (∥ b)", "relative_intensity": 0, "raman_active": false, "kinetic_energy": "H 52%, C 32%, N 16%"}, {"frequency_cm-1": 1142, "symmetry": "Au (∥ b)", "relative_intensity": 0, "raman_active": false, "kinetic_energy": "C 55%, H 42%", "motion": "bends C₄H₄N₂ groups"}, {"frequency_cm-1": 1142, "symmetry": "Bu (⊥ b)", "relative_intensity": 0, "raman_active": false, "kinetic_energy": "C 55%, H 42%", "motion": "bends C₄H₄N₂ groups"}, {"frequency_cm-1": 1244, "symmetry": "Ag", "relative_intensity": null, "raman_active": true, "kinetic_energy": "H 81%, C 19%", "motion": "bends C₄H₄N₂ groups"}, {"frequency_cm-1": 1244, "symmetry": "Bg", "relative_intensity": null, "raman_active": true, "kinetic_energy": "H 81%, C 19%", "motion": "bends C₄H₄N₂ groups"}, {"frequency_cm-1": 1257, "symmetry": "Au (∥ b)", "relative_intensity": 0, "raman_active": false, "kinetic_energy": "C 56%, N 39%", "motion": "stretches C–N antisymmetrically"}, {"frequency_cm-1": 1258, "symmetry": "Bu (⊥ b)", "relative_intensity": 1, "raman_active": false, "kinetic_energy": "C 56%, N 39%", "motion": "stretches C–N antisymmetrically"}, {"frequency_cm-1": 1369, "symmetry": "Bg", "relative_intensity": null, "raman_active": true, "kinetic_energy": "H 80%, N 18%", "motion": "bends C₄H₄N₂ groups"}, {"frequency_cm-1": 1369, "symmetry": "Ag", "relative_intensity": null, "raman_active": true, "kinetic_energy": "H 80%, N 18%", "motion": "bends C₄H₄N₂ groups"}, {"frequency_cm-1": 1449, "symmetry": "Au (∥ b)", "relative_intensity": 8, "raman_active": false, "kinetic_energy": "H 47%, C 43%"}, {"frequency_cm-1": 1450, "symmetry": "Bu (⊥ b)", "relative_intensity": 16, "raman_active": false, "kinetic_energy": "H 47%, C 43%"}, {"frequency_cm-1": 1507, "symmetry": "Au (∥ b)", "relative_intensity": 3, "raman_active": false, "kinetic_energy": "H 50%, C 41%"}, {"frequency_cm-1": 1508, "symmetry": "Bu (⊥ b)", "relative_intensity": 1, "raman_active": false, "kinetic_energy": "H 50%, C 41%"}, {"frequency_cm-1": 1535, "symmetry": "Ag", "relative_intensity": null, "raman_active": true, "kinetic_energy": "C 53%, N 40%", "motion": "stretches C–N antisymmetrically"}, {"frequency_cm-1": 1536, "symmetry": "Bg", "relative_intensity": null, "raman_active": true, "kinetic_energy": "C 53%, N 40%", "motion": "stretches C–N antisymmetrically"}, {"frequency_cm-1": 1620, "symmetry": "Ag", "relative_intensity": null, "raman_active": true, "kinetic_energy": "C 76%, H 15%"}, {"frequency_cm-1": 1620, "symmetry": "Bg", "relative_intensity": null, "raman_active": true, "kinetic_energy": "C 76%, H 16%"}, {"frequency_cm-1": 2129, "symmetry": "Au (∥ b)", "relative_intensity": 7, "raman_active": false, "kinetic_energy": "C 59%, N 41%", "motion": "stretches C–N"}, {"frequency_cm-1": 2129, "symmetry": "Bg", "relative_intensity": null, "raman_active": true, "kinetic_energy": "C 58%, N 41%", "motion": "stretches C–N"}, {"frequency_cm-1": 2139, "symmetry": "Ag", "relative_intensity": null, "raman_active": true, "kinetic_energy": "C 59%, N 41%", "motion": "stretches C–N"}, {"frequency_cm-1": 2139, "symmetry": "Bu (⊥ b)", "relative_intensity": 100, "raman_active": false, "kinetic_energy": "C 59%, N 41%", "motion": "stretches C–N"}, {"frequency_cm-1": 3164, "symmetry": "Bu (⊥ b)", "relative_intensity": 0, "raman_active": false, "kinetic_energy": "H 92%", "motion": "stretches C–H"}, {"frequency_cm-1": 3164, "symmetry": "Au (∥ b)", "relative_intensity": 0, "raman_active": false, "kinetic_energy": "H 92%", "motion": "stretches C–H"}, {"frequency_cm-1": 3165, "symmetry": "Ag", "relative_intensity": null, "raman_active": true, "kinetic_energy": "H 92%", "motion": "stretches C–H"}, {"frequency_cm-1": 3165, "symmetry": "Bg", "relative_intensity": null, "raman_active": true, "kinetic_energy": "H 92%", "motion": "stretches C–H"}, {"frequency_cm-1": 3179, "symmetry": "Bu (⊥ b)", "relative_intensity": 0, "raman_active": false, "kinetic_energy": "H 91%", "motion": "stretches C–H"}, {"frequency_cm-1": 3180, "symmetry": "Au (∥ b)", "relative_intensity": 0, "raman_active": false, "kinetic_energy": "H 91%", "motion": "stretches C–H"}, {"frequency_cm-1": 3182, "symmetry": "Ag", "relative_intensity": null, "raman_active": true, "kinetic_energy": "H 91%", "motion": "stretches C–H"}, {"frequency_cm-1": 3182, "symmetry": "Bg", "relative_intensity": null, "raman_active": true, "kinetic_energy": "H 91%", "motion": "stretches C–H"}]}, "ground_state": {"method": "r²SCAN+rVV10", "program": "dft", "energy_above_hull_meV_per_atom": 268, "magnetic_order": "none"}, "notes_on_the_results": {"notes": ["The Born charges, as means over directions and each element's atoms, are 0.37 for Cu, 0.24 for C, −0.42 for N, 0.13 for H and −0.51 for S. A line's dipole needn't follow from the mean Born charges, since their principal values run from −0.07 to 0.69 for Cu, from −0.39 to 2.17 for C, from −1.11 to 0.14 for N and from −1.43 to 0.07 for S."]}, "run_times": {"this_property": ["r²SCAN+rVV10 finite-difference Γ-point phonons with their ground state (36 atoms, 60 k-points): 21 min on 16 vCPUs (Intel Xeon).", "r²SCAN DFPT permittivity and Born charges with their ground state (36 atoms, 60 k-points, further k-points of its own for the field's response): 38 s on 16 vCPUs (Intel Xeon).", "Together these used 5.8 vCPU-hours."]}}